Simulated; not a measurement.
{"formula": "ZrTe2", "space_group": "P6_3mc", "property": "electric field gradients and quadrupole couplings", "method": {"name": "r²SCAN+rVV10", "program": "dft", "known_error": "In our tests on 74 crystals, 83 quadrupole couplings of various elements lay typically 10% from the measured ones, and within 25% four times in five, though small ones can be far off."}, "notes": ["The gradients are for atoms at rest. Vzz is the tensor's principal value of largest size. A coupling is the size of eQVzz/h, for the isotope's tabulated quadrupole moment Q (Stone, IAEA, INDC(NDS)-0833, 2021). A site's number counts its element's sites in the structure's order.", "Spin–orbit coupling is left out, which can move the gradients at and beside Te. In our tests it moved some heavy elements' by next to nothing, and Bi's in Bi₂Se₃ by over half."], "caution": "Some of these results are doubtful; see the notes after them.", "structure": {"cell": {"a": 3.99, "c": 13.759}, "sites": [["Zr", "2b", "1/3", "2/3", 0], ["Te", "2a", 0, 0, 0.1291], ["Te", "2b", "1/3", "2/3", 0.3717]], "relaxed_in": "r²SCAN+rVV10", "starting_structure": "a calculated one from the Open Quantum Materials Database"}, "values": {"sites": {"Zr": {"Vzz_1e21_V_per_m2": -4.29, "asymmetry": 0.0, "Vzz_axis": "along c", "isotope": "91Zr", "quadrupole_coupling_size_MHz": 18.3, "highest_NQR_line_MHz": 5.48}, "Te1": {"Vzz_1e21_V_per_m2": -3.39, "asymmetry": 0.0}, "Te2": {"Vzz_1e21_V_per_m2": -3.37, "asymmetry": 0.0}}}, "ground_state": {"method": "r²SCAN+rVV10", "program": "dft", "energy_above_hull_meV_per_atom": 9, "magnetic_order": "none"}, "notes_on_the_results": {"notes": ["At Te1 and Te2, a coarser mesh of k-points may change the gradient by up to a quarter, or by 0.04 × 10²¹ V/m² where it is small.", "The remaining notes are on the crystal's structure and ground state.", "The crystal lies 9 meV per atom above another structure of this formula, one from the Materials Project in space group P-3m1.", "Spin–orbit coupling takes the ground state's density of states at the Fermi level from 0.22 to 0.29 per eV per atom."]}, "run_times": {"this_property": ["r²SCAN+rVV10 single point with electric field gradients (6 atoms, 2,646 k-points): 17 s on 16 vCPUs (AMD EPYC).", "r²SCAN+rVV10 single point with electric field gradients (6 atoms, 1,280 k-points): 27 s on 4 vCPUs (AMD EPYC).", "Together these used 6.3 vCPU-minutes."]}}